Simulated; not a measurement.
{"series": "elimination from an adsorbed fragment, as the site changes (reaction: SiH₂* → Si* + H₂(g); crystal: Si; face: (001)-2×1; cover of the other sites: none; top layers: with its top layer of Ge)", "what_changes": "the site", "about": "These values are gathered from the members' own records, and the series may have further members that aren't given here. A pair of members is compared in the methods that have both. The methods disagree on it if two put it in opposite orders, each by more than any stated margin, and it's otherwise too close to tell if one is within that margin. Signs are counted likewise. A percentage is null where the mean size is within the margin. Agreement between methods doesn't show that they're right.", "quantities": [{"quantity": "the barrier from the lowest earlier minimum on the surface to the saddle, in eV", "methods_and_checks": ["Plane-wave PAW DFT on slabs in the DFT code, with no zero-point terms. A learned potential proposed the structures, r²SCAN+rVV10 converged them, and any other method is a single point on those. This sort of step hasn't been checked against measurements. Where 17 of our saddles' energies from the gas were set against experiments, mostly for small molecules on silicon and metals, r²SCAN+rVV10 was off by 0.38 eV on average (70% of their mean size), and too low in 16. On the same structures the error was 0.30 eV (55%) in rev-vdW-DF2, 0.28 eV (51%) in RPBE. RPBE has no dispersion term, so can put a state that dispersion binds, as it does a large adsorbed molecule, far too high. The methods' agreement is therefore also counted without it."], "members": [{"member": "bridging neighbouring atoms of two dimers in one row (Ge and Ge)", "note": "Its own record lists a doubt.", "r²SCAN+rVV10": 1.96, "HSE06-D3(BJ)": 1.99, "rev-vdW-DF2": 1.83, "RPBE": 1.84}, {"member": "bridging the two atoms of one dimer (Ge and Ge)", "note": "Its own record lists a doubt.", "r²SCAN+rVV10": 1.74, "HSE06-D3(BJ)": 1.79, "rev-vdW-DF2": 1.66, "RPBE": 1.68}], "agreement": {"margin": 0.03, "all methods but RPBE": {"on_each_member's_sign": {"agree": 2, "disagree": 0}, "on_each_pair's_order": {"agree": 1, "disagree": 0}}, "all methods": {"on_each_member's_sign": {"agree": 2, "disagree": 0}, "on_each_pair's_order": {"agree": 1, "disagree": 0}}, "HSE06-D3(BJ) against r²SCAN+rVV10": {"on_each_member's_sign": {"agree": 2, "disagree": 0}, "on_each_pair's_order": {"agree": 1, "disagree": 0}, "mean_difference": 0.04, "mean_absolute_difference_as_percent_of_the_mean_size": 2.2, "mean_absolute_difference_in_changes_between_members_as_percent_of_their_mean_size": 9.1}, "rev-vdW-DF2 against r²SCAN+rVV10": {"on_each_member's_sign": {"agree": 2, "disagree": 0}, "on_each_pair's_order": {"agree": 1, "disagree": 0}, "mean_difference": -0.105, "mean_absolute_difference_as_percent_of_the_mean_size": 5.7, "mean_absolute_difference_in_changes_between_members_as_percent_of_their_mean_size": 22.7}, "RPBE against r²SCAN+rVV10": {"on_each_member's_sign": {"agree": 2, "disagree": 0}, "on_each_pair's_order": {"agree": 1, "disagree": 0}, "mean_difference": -0.09, "mean_absolute_difference_as_percent_of_the_mean_size": 4.9, "mean_absolute_difference_in_changes_between_members_as_percent_of_their_mean_size": 27.3}}}, {"quantity": "the largest rise on the whole way from the reactants to the products, any desorption included, in eV", "methods_and_checks": ["Plane-wave PAW DFT on slabs in the DFT code, with no zero-point terms. A learned potential proposed the structures, r²SCAN+rVV10 converged them, and any other method is a single point on those. This sort of step hasn't been checked against measurements. Where 17 of our saddles' energies from the gas were set against experiments, mostly for small molecules on silicon and metals, r²SCAN+rVV10 was off by 0.38 eV on average (70% of their mean size), and too low in 16. On the same structures the error was 0.30 eV (55%) in rev-vdW-DF2, 0.28 eV (51%) in RPBE. RPBE has no dispersion term, so can put a state that dispersion binds, as it does a large adsorbed molecule, far too high. The methods' agreement is therefore also counted without it."], "members": [{"member": "bridging neighbouring atoms of two dimers in one row (Ge and Ge)", "note": "Its own record lists a doubt.", "r²SCAN+rVV10": 1.96, "HSE06-D3(BJ)": 1.99, "rev-vdW-DF2": 1.83, "RPBE": 1.84}, {"member": "bridging the two atoms of one dimer (Ge and Ge)", "note": "Its own record lists a doubt.", "r²SCAN+rVV10": 1.74, "HSE06-D3(BJ)": 1.79, "rev-vdW-DF2": 1.66, "RPBE": 1.68}], "agreement": {"margin": 0.03, "all methods but RPBE": {"on_each_member's_sign": {"agree": 2, "disagree": 0}, "on_each_pair's_order": {"agree": 1, "disagree": 0}}, "all methods": {"on_each_member's_sign": {"agree": 2, "disagree": 0}, "on_each_pair's_order": {"agree": 1, "disagree": 0}}, "HSE06-D3(BJ) against r²SCAN+rVV10": {"on_each_member's_sign": {"agree": 2, "disagree": 0}, "on_each_pair's_order": {"agree": 1, "disagree": 0}, "mean_difference": 0.04, "mean_absolute_difference_as_percent_of_the_mean_size": 2.2, "mean_absolute_difference_in_changes_between_members_as_percent_of_their_mean_size": 9.1}, "rev-vdW-DF2 against r²SCAN+rVV10": {"on_each_member's_sign": {"agree": 2, "disagree": 0}, "on_each_pair's_order": {"agree": 1, "disagree": 0}, "mean_difference": -0.105, "mean_absolute_difference_as_percent_of_the_mean_size": 5.7, "mean_absolute_difference_in_changes_between_members_as_percent_of_their_mean_size": 22.7}, "RPBE against r²SCAN+rVV10": {"on_each_member's_sign": {"agree": 2, "disagree": 0}, "on_each_pair's_order": {"agree": 1, "disagree": 0}, "mean_difference": -0.09, "mean_absolute_difference_as_percent_of_the_mean_size": 4.9, "mean_absolute_difference_in_changes_between_members_as_percent_of_their_mean_size": 27.3}}}, {"quantity": "the reaction energy, in eV", "methods_and_checks": ["Plane-wave PAW DFT on slabs in the DFT code, with no zero-point terms. A learned potential proposed the structures, r²SCAN+rVV10 converged them, and any other method is a single point on those. This sort of step hasn't been checked against measurements. Where 17 of our saddles' energies from the gas were set against experiments, mostly for small molecules on silicon and metals, r²SCAN+rVV10 was off by 0.38 eV on average (70% of their mean size), and too low in 16. On the same structures the error was 0.30 eV (55%) in rev-vdW-DF2, 0.28 eV (51%) in RPBE. RPBE has no dispersion term, so can put a state that dispersion binds, as it does a large adsorbed molecule, far too high. The methods' agreement is therefore also counted without it."], "members": [{"member": "bridging neighbouring atoms of two dimers in one row (Ge and Ge)", "note": "Its own record lists a doubt.", "r²SCAN+rVV10": 1.09, "HSE06-D3(BJ)": 1.1, "rev-vdW-DF2": 0.86, "RPBE": 0.78}, {"member": "bridging the two atoms of one dimer (Ge and Ge)", "note": "Its own record lists a doubt.", "r²SCAN+rVV10": 1.53, "HSE06-D3(BJ)": 1.57, "rev-vdW-DF2": 1.24, "RPBE": 1.16}], "agreement": {"margin": 0.03, "all methods but RPBE": {"on_each_member's_sign": {"agree": 2, "disagree": 0}, "on_each_pair's_order": {"agree": 1, "disagree": 0}}, "all methods": {"on_each_member's_sign": {"agree": 2, "disagree": 0}, "on_each_pair's_order": {"agree": 1, "disagree": 0}}, "HSE06-D3(BJ) against r²SCAN+rVV10": {"on_each_member's_sign": {"agree": 2, "disagree": 0}, "on_each_pair's_order": {"agree": 1, "disagree": 0}, "mean_difference": 0.025, "mean_absolute_difference_as_percent_of_the_mean_size": 1.9, "mean_absolute_difference_in_changes_between_members_as_percent_of_their_mean_size": 6.8}, "rev-vdW-DF2 against r²SCAN+rVV10": {"on_each_member's_sign": {"agree": 2, "disagree": 0}, "on_each_pair's_order": {"agree": 1, "disagree": 0}, "mean_difference": -0.26, "mean_absolute_difference_as_percent_of_the_mean_size": 19.8, "mean_absolute_difference_in_changes_between_members_as_percent_of_their_mean_size": 13.6}, "RPBE against r²SCAN+rVV10": {"on_each_member's_sign": {"agree": 2, "disagree": 0}, "on_each_pair's_order": {"agree": 1, "disagree": 0}, "mean_difference": -0.34, "mean_absolute_difference_as_percent_of_the_mean_size": 26.0, "mean_absolute_difference_in_changes_between_members_as_percent_of_their_mean_size": 13.6}}}]}